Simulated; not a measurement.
{"material": "amorphous Si₀.₉La₀.₁O₁.₆₇N₀.₁₉ on GaN", "family": "amorphous insulators on GaN and silicon carbide", "design": {"channel": "GaN", "host": "Si", "guest": "La", "share": 0.1, "nitrogen": 0.1}, "what": "one cell of amorphous Si₀.₉La₀.₁O₁.₆₇N₀.₁₉", "formula": "La4N8O66Si36", "method": "Quenched from the melt with the learned potential PET-MAD, which also gave the vibrations, and relaxed with its cell in r²SCAN (our DFT code). The gap with vibrations is from one snapshot, so its difference from the gap at rest is noisy. A gap is at Γ. It passes over one filled level for every 20 anions, and up to as many empty ones that are spread over fewer than ten atoms. The optical permittivity is from r²SCAN in VASP.", "check_against_measurements": {"summary": "Barriers for holes were compared with 18 photoemission values from three groups, mostly of simple oxides on GaN. A change of insulator within one group's values was 0.63 eV off, against 1.03 eV for predicting no change, but among the metal oxides alone it was hardly better than predicting no change. Barriers for electrons failed the same check (1.6 eV off, no better than no change), and oxynitrides, the interface's own dipole and the other properties are unchecked.", "properties": {"barrier for holes": {"bar": "missed, with an error in a change of 0.63 eV, where 0.5 was allowed and predicting no change gives 1.03", "least_change_taken_as_resolved": "0.65 eV"}}, "failed": {"barrier for electrons": "an error in a change of 1.63 eV, against a bar of 0.50 and 1.60 for predicting no change"}}, "known_limit": "Against 12 measured cases on GaN and SiC, ten of this method's conduction edges were within about 0.8 eV, as often high as low. MgO's was about 3 eV too low, and that of an oxide of Al and Ti 1.5 eV too high. So a change in the barrier for electrons between insulators was no better than predicting none.", "caveats": ["By our own rule, a cell is partly crystallised if its cations' strongest Bragg peak is over half a perfect crystal's. Glassy ones have 0.15 to 0.4 of it, and some lie between.", "The hybrid's gaps of these glasses can miss those of real films by about 2 eV either way. Silica's is 9.9 eV against a measured 8.9 (Afanas'ev and Stesmans, 2000), and MgO's barriers on GaN are 2.3 eV for holes and 0.1 for electrons, against a measured 1.2 and 2.8 (Supardan and colleagues, 2019)."], "quench_ps": 13.8, "partly_crystallised": false, "density_g_cm3": 2.804, "optical_permittivity_zz": 2.499, "gap_ev": {"r2scan": 4.747, "hse06": 5.778, "dielectric_dependent_pbe0": 7.94, "dielectric_dependent_pbe0_with_vibrations": 7.862}, "cations": {"La": {"anions_around": 5.75, "median_bond_angstrom": 2.54}, "Si": {"anions_around": 4.0, "median_bond_angstrom": 1.635}}, "largest_force_left_ev_angstrom": 0.037, "structure_from_learned_potential": {"lattice_angstrom": [[11.807, 0.0, 0.0], [0.0, 11.807, 0.0], [0.0, 0.0, 11.807]], "sites_fractional": [["O", 0.6604, 0.7365, 0.374], ["O", 0.2749, 0.7898, 0.974], ["O", 0.924, 0.5825, 0.1998], ["Si", 0.681, 0.3551, 0.5399], ["O", 0.5293, 0.2703, 0.7742], ["Si", 0.2948, 0.924, 0.9468], ["Si", 0.8876, 0.5511, 0.5346], ["O", 0.6804, 0.7467, 0.0265], ["Si", 0.0152, 0.6211, 0.2986], ["O", 0.3773, 0.4222, 0.7846], ["O", 0.6356, 0.6438, 0.7015], ["O", 0.9813, 0.4746, 0.5982], ["N", 0.8833, 0.2436, 0.8706], ["O", 0.8641, 0.6613, 0.614], ["O", 0.352, 0.5117, 0.5918], ["Si", 0.686, 0.4271, 0.9697], ["Si", 0.637, 0.8336, 0.4746], ["Si", 0.3784, 0.1435, 0.5864], ["O", 0.1265, 0.1436, 0.4783], ["Si", 0.2987, 0.1121, 0.1139], ["O", 0.6883, 0.2859, 0.9714], ["Si", 0.7872, 0.1681, 0.2588], ["Si", 0.1017, 0.8782, 0.6238], ["Si", 0.6013, 0.1749, 0.7032], ["O", 0.1285, 0.3009, 0.2557], ["O", 0.7516, 0.3005, 0.2198], ["O", 0.0052, 0.813, 0.6966], ["O", 0.686, 0.5164, 0.3151], ["Si", 0.509, 0.863, 0.8735], ["O", 0.3349, 0.9875, 0.0634], ["N", 0.083, 0.7459, 0.2854], ["O", 0.536, 0.3832, 0.2198], ["La", 0.3982, 0.3957, 0.0092], ["O", 0.5662, 0.9224, 0.9818], ["N", 0.3869, 0.292, 0.5907], ["O", 0.6876, 0.1271, 0.7945], ["Si", 0.2968, 0.5222, 0.7239], ["O", 0.8509, 0.8786, 0.0254], ["Si", 0.0401, 0.493, 0.721], ["N", 0.013, 0.3932, 0.8154], ["O", 0.2226, 0.3948, 0.4378], ["La", 0.3681, 0.7405, 0.5874], ["N", 0.8051, 0.7625, 0.8112], ["O", 0.37, 0.0851, 0.463], ["O", 0.5079, 0.8377, 0.5115], ["Si", 0.1875, 0.4103, 0.3028], ["Si", 0.4391, 0.4612, 0.2868], ["Si", 0.3471, 0.6813, 0.915], ["La", 0.3236, 0.7037, 0.1983], ["O", 0.6721, 0.9486, 0.4088], ["O", 0.179, 0.9842, 0.908], ["O", 0.3352, 0.5873, 0.0157], ["Si", 0.6125, 0.9875, 0.2915], ["O", 0.5653, 0.5962, 0.4962], ["Si", 0.7552, 0.1851, 0.9026], ["Si", 0.5967, 0.6158, 0.3589], ["O", 0.4754, 0.7334, 0.903], ["O", 0.3917, 0.932, 0.8484], ["O", 0.4377, 0.4067, 0.4119], ["O", 0.9803, 0.0424, 0.9919], ["O", 0.878, 0.6554, 0.9987], ["O", 0.6546, 0.9123, 0.1847], ["O", 0.1593, 0.1131, 0.0925], ["O", 0.9358, 0.5893, 0.4132], ["Si", 0.8023, 0.7639, 0.964], ["Si", 0.6624, 0.3831, 0.2834], ["O", 0.3586, 0.2154, 0.054], ["O", 0.6608, 0.1142, 0.2724], ["O", 0.7795, 0.4536, 0.8683], ["O", 0.1175, 0.5254, 0.2902], ["O", 0.7589, 0.0749, 0.9814], ["Si", 0.3398, 0.4001, 0.5052], ["O", 0.7151, 0.8196, 0.5894], ["Si", 0.8701, 0.5451, 0.0816], ["O", 0.4743, 0.9788, 0.3006], ["Si", 0.5924, 0.8363, 0.088], ["N", 0.4735, 0.5975, 0.2891], ["O", 0.1096, 0.1924, 0.8877], ["Si", 0.4605, 0.3568, 0.6961], ["O", 0.8777, 0.1779, 0.3572], ["O", 0.2285, 0.8455, 0.6528], ["O", 0.1726, 0.479, 0.6958], ["O", 0.9373, 0.4379, 0.0235], ["N", 0.3124, 0.6441, 0.7832], ["Si", 0.8989, 0.3896, 0.8999], ["O", 0.6819, 0.2391, 0.6094], ["O", 0.4797, 0.7826, 0.1385], ["Si", 0.1291, 0.1232, 0.6112], ["O", 0.6508, 0.3266, 0.412], ["Si", 0.639, 0.5531, 0.6017], ["O", 0.2694, 0.7262, 0.4169], ["O", 0.9979, 0.6107, 0.7791], ["O", 0.2629, 0.1187, 0.6551], ["O", 0.3124, 0.4392, 0.2308], ["O", 0.0701, 0.008, 0.6522], ["Si", 0.1628, 0.8084, 0.3845], ["Si", 0.1058, 0.0828, 0.9682], ["Si", 0.3501, 0.0187, 0.3442], ["Si", 0.0162, 0.2492, 0.8041], ["O", 0.5717, 0.4271, 0.6299], ["La", 0.0598, 0.1313, 0.3053], ["O", 0.7393, 0.4934, 0.0811], ["N", 0.7569, 0.4785, 0.5555], ["O", 0.2457, 0.9251, 0.339], ["O", 0.5008, 0.1018, 0.6431], ["O", 0.8602, 0.0796, 0.1706], ["O", 0.5922, 0.857, 0.7655], ["Si", 0.8595, 0.0135, 0.0472], ["Si", 0.9207, 0.7138, 0.7296], ["O", 0.5594, 0.4643, 0.9502], ["O", 0.3065, 0.1128, 0.2519], ["Si", 0.6905, 0.7739, 0.7176], ["O", 0.0519, 0.2181, 0.6769], ["O", 0.0849, 0.8589, 0.487]]}, "structure_after_r2scan": {"lattice_angstrom": [[11.492, -0.325, 0.184], [-0.325, 12.064, -0.422], [0.184, -0.422, 11.708]], "sites_fractional": [["O", 0.6915, 0.7289, 0.378], ["O", 0.2557, 0.8113, 0.9488], ["O", 0.9301, 0.5751, 0.1967], ["Si", 0.6941, 0.3547, 0.551], ["O", 0.5154, 0.2896, 0.7769], ["Si", 0.2944, 0.9391, 0.9244], ["Si", 0.9134, 0.5499, 0.5372], ["O", 0.669, 0.7461, 0.0164], ["Si", 0.0274, 0.6117, 0.2924], ["O", 0.3939, 0.4597, 0.7771], ["O", 0.6521, 0.649, 0.704], ["O", 0.0169, 0.4867, 0.5924], ["N", 0.8602, 0.24, 0.8836], ["O", 0.8935, 0.663, 0.6172], ["O", 0.3282, 0.5167, 0.5819], ["Si", 0.6564, 0.4128, 0.9953], ["Si", 0.6649, 0.8294, 0.4789], ["Si", 0.3644, 0.1587, 0.5849], ["O", 0.1128, 0.1305, 0.4777], ["Si", 0.2956, 0.1196, 0.1061], ["O", 0.6633, 0.2761, 0.998], ["Si", 0.7931, 0.1661, 0.2621], ["Si", 0.1172, 0.874, 0.6283], ["Si", 0.5875, 0.1879, 0.7115], ["O", 0.1313, 0.2973, 0.2322], ["O", 0.7675, 0.2927, 0.2261], ["O", 0.048, 0.7991, 0.7212], ["O", 0.7099, 0.5059, 0.3267], ["Si", 0.5139, 0.8656, 0.8725], ["O", 0.3374, 0.0044, 0.0433], ["N", 0.1003, 0.7335, 0.2787], ["O", 0.5539, 0.3668, 0.2291], ["La", 0.3418, 0.3992, 0.9872], ["O", 0.5592, 0.92, 0.9932], ["N", 0.3775, 0.3052, 0.5907], ["O", 0.6522, 0.1317, 0.8083], ["Si", 0.2918, 0.5315, 0.7204], ["O", 0.8481, 0.883, 0.0315], ["Si", 0.0415, 0.4857, 0.7284], ["N", 0.9709, 0.3818, 0.7893], ["O", 0.2175, 0.3855, 0.4244], ["La", 0.3722, 0.7459, 0.5849], ["N", 0.8241, 0.7624, 0.8169], ["O", 0.3584, 0.1046, 0.4564], ["O", 0.5344, 0.8252, 0.5252], ["Si", 0.1937, 0.4047, 0.2893], ["Si", 0.4575, 0.4533, 0.2815], ["Si", 0.3231, 0.6978, 0.9016], ["La", 0.3238, 0.6715, 0.2054], ["O", 0.6843, 0.9435, 0.4122], ["O", 0.1884, 0.0091, 0.8823], ["O", 0.304, 0.6021, 0.9941], ["Si", 0.6157, 0.9801, 0.3026], ["O", 0.5853, 0.5919, 0.4988], ["Si", 0.7293, 0.1792, 0.9198], ["Si", 0.6213, 0.6082, 0.361], ["O", 0.4617, 0.7402, 0.8888], ["O", 0.407, 0.9377, 0.8352], ["O", 0.4384, 0.4098, 0.4088], ["O", 0.9725, 0.0438, 0.9618], ["O", 0.8689, 0.6613, 0.0115], ["O", 0.6513, 0.8999, 0.1923], ["O", 0.1519, 0.1126, 0.0826], ["O", 0.9541, 0.5789, 0.4109], ["Si", 0.8018, 0.7641, 0.968], ["Si", 0.6776, 0.3739, 0.295], ["O", 0.3487, 0.2303, 0.0557], ["O", 0.6656, 0.1052, 0.2809], ["O", 0.7392, 0.4339, 0.8778], ["O", 0.1319, 0.5195, 0.2754], ["O", 0.745, 0.0678, 0.9839], ["Si", 0.333, 0.3999, 0.4993], ["O", 0.746, 0.8211, 0.5928], ["Si", 0.8624, 0.5488, 0.0806], ["O", 0.4732, 0.9775, 0.3143], ["Si", 0.5818, 0.8317, 0.0886], ["N", 0.4989, 0.5877, 0.2858], ["O", 0.0971, 0.2104, 0.8881], ["Si", 0.4618, 0.3717, 0.6937], ["O", 0.8818, 0.1775, 0.3632], ["O", 0.2542, 0.8792, 0.6411], ["O", 0.1757, 0.4544, 0.7421], ["O", 0.9267, 0.4504, 0.0044], ["N", 0.2886, 0.6603, 0.7652], ["Si", 0.8673, 0.3854, 0.8926], ["O", 0.6861, 0.2481, 0.6262], ["O", 0.4628, 0.7775, 0.1357], ["Si", 0.1107, 0.1119, 0.6102], ["O", 0.6609, 0.3206, 0.4224], ["Si", 0.6573, 0.5553, 0.6022], ["O", 0.2877, 0.7393, 0.4062], ["O", 0.0002, 0.6016, 0.7927], ["O", 0.2452, 0.1324, 0.6566], ["O", 0.3261, 0.4365, 0.2213], ["O", 0.0599, 0.9927, 0.6467], ["Si", 0.1719, 0.8068, 0.3828], ["Si", 0.1032, 0.0945, 0.952], ["Si", 0.345, 0.024, 0.3407], ["Si", 0.9912, 0.2444, 0.8053], ["O", 0.5809, 0.4322, 0.6293], ["La", 0.0609, 0.1315, 0.2995], ["O", 0.7288, 0.4918, 0.0931], ["N", 0.7777, 0.4778, 0.565], ["O", 0.2357, 0.9311, 0.3444], ["O", 0.4852, 0.1196, 0.6397], ["O", 0.8683, 0.0859, 0.1634], ["O", 0.6177, 0.8589, 0.7769], ["Si", 0.8557, 0.017, 0.0373], ["Si", 0.9445, 0.7089, 0.7419], ["O", 0.5252, 0.4459, 0.9933], ["O", 0.3055, 0.107, 0.2441], ["Si", 0.7136, 0.7776, 0.7202], ["O", 0.0199, 0.1927, 0.6795], ["O", 0.0894, 0.8263, 0.4971]]}, "run_times": ["r²SCAN and HSE06 on the channel's crystal in our DFT code (4 atoms): 11 s on 16 vCPUs (Intel Xeon).", "melt, quench and vibrations of the glass with PET-MAD, 6 runs (114 atoms): 1,972 to 2,677 s each on 4 vCPUs (AMD EPYC).", "r²SCAN relaxation of the glass in our DFT code, 6 runs (114 atoms): 191 to 504 s each on 16 vCPUs (Intel Xeon).", "levels of the glass in our DFT code, once with HSE06 and twice with dielectric-dependent PBE0, 6 runs (114 atoms): 348 to 663 s each on 16 vCPUs (Intel Xeon).", "melt and quench of the insulator on the channel with PET-MAD, 10 runs (297 atoms): 982 to 4,004 s each on 16 vCPUs (AMD EPYC).", "r²SCAN relaxation of the stack in our DFT code, 10 runs (387 atoms): 355 to 2,331 s each on 16 vCPUs (Intel Xeon)."]}